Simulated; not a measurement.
{"formula": "Sc8As4PS3", "space_group": "R-3m", "property": "electric field gradients and quadrupole couplings", "method": {"name": "r²SCAN", "program": "dft", "known_error": "In our tests on 74 crystals, 83 quadrupole couplings of various elements lay typically 10% from the measured ones, and within 25% four times in five, though small ones can be far off."}, "notes": ["The gradients are for atoms at rest. Vzz is the tensor's principal value of largest size. A coupling is the size of eQVzz/h, for the isotope's tabulated quadrupole moment Q (Stone, IAEA, INDC(NDS)-0833, 2021). A site's number counts its element's sites in the structure's order."], "caution": "Some of these results are doubtful; see the notes after them.", "structure": {"cell": {"a": 7.581, "c": 18.561}, "sites": [["Sc", "6c", 0, 0, 0.25], ["Sc", "18h", 0.1648, 0.8352, 0.5821], ["As", "3a", 0, 0, 0], ["As", "9e", 0.5, 0, 0], ["P", "3b", 0, 0, 0.5], ["S", "9d", 0.5, 0, 0.5]], "relaxed_in": "r²SCAN", "starting_structure": "a calculated one from the Alexandria database"}, "values": {"sites": {"Sc1": {"Vzz_1e21_V_per_m2": 0.17, "asymmetry": 0.0, "isotope": "45Sc", "quadrupole_coupling_size_MHz": 0.887, "highest_NQR_line_MHz": 0.19}, "Sc2": {"Vzz_1e21_V_per_m2": -1.44, "asymmetry": 0.12, "isotope": "45Sc", "quadrupole_coupling_size_MHz": 7.65, "highest_NQR_line_MHz": 1.64}, "As1": {"Vzz_1e21_V_per_m2": 0.6, "asymmetry": 0.0, "Vzz_axis": "along c", "isotope": "75As", "quadrupole_coupling_size_MHz": 4.51, "highest_NQR_line_MHz": 2.26}, "As2": {"Vzz_1e21_V_per_m2": 0.49, "asymmetry": 0.11, "Vzz_axis": "at 41° to its shortest bond (to Sc)", "isotope": "75As", "quadrupole_coupling_size_MHz": 3.72, "highest_NQR_line_MHz": 1.86}, "P": {"Vzz_1e21_V_per_m2": -0.36, "asymmetry": 0.0}, "S": {"Vzz_1e21_V_per_m2": -0.76, "asymmetry": 0.89, "isotope": "33S", "quadrupole_coupling_size_MHz": 1.28, "highest_NQR_line_MHz": 0.72}}}, "ground_state": {"method": "r²SCAN", "program": "dft", "energy_above_hull_meV_per_atom": 7, "magnetic_order": "none"}, "notes_on_the_results": {"notes": ["By Löwdin's projections, As1's p orbital along the axis of Vzz holds 1.41 electrons, and the two across it 1.39 each on average; As2's p orbital along the axis of Vzz holds 1.39 electrons, and the two across it 1.38 each on average. These counts move charge from anions to cations, so they compare only between sites with like neighbours, and to about 0.03 electron. In our tests an imbalance of under 0.2 electron followed the gradient poorly.", "At Sc1, Sc2, P and S, a coarser mesh of k-points may change the gradient by up to a quarter, or by 0.04 × 10²¹ V/m² where it is small.", "Where the asymmetry is near 1, Vzz's sign and axis say little."]}, "run_times": {"this_property": ["r²SCAN single point with electric field gradients, 2 runs (16 atoms): 9 s (676 k-points) and 10 s (7×7×7 k-mesh) on 16 vCPUs (AMD EPYC).", "r²SCAN single point (16 atoms, 9×9×9 k-mesh): 25 s on 16 vCPUs (AMD EPYC).", "Together these used 12 vCPU-minutes."]}}